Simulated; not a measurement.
{"property": "core-level binding energies and their shifts (XPS)", "surface": "hydroxylated monoclinic HfO₂(-111), with 2.3 terminal OH and 2.3 bridging OH per nm²", "species": "SF4 (sulfur tetrafluoride), after a reaction on the surface. It is split into F3S (bonded to the surface's O) and F (bonded to the surface's Hf). Within the adsorbate 1 S–F bond opened. Within the slab 1 O–H bond opened and 1 O–H bond formed.", "structure_from": "r²SCAN+rVV10 in our DFT code relaxed it, after a search with a learned potential. That search was for the whole adsorbate and met this product on the way, so other products may lie lower, and the barrier to it wasn't calculated. In that functional it lies at -1.66 eV from the clean slab and the free adsorbate.", "series": ["Core levels of the products of the adsorption of fluorinating gases on hydroxylated monoclinic HfO₂(-111), with 2.3 terminal OH and 2.3 bridging OH per nm², changing the gas", "Core levels of the products of the adsorption of compounds of S on hydroxylated monoclinic HfO₂(-111), with 2.3 terminal OH and 2.3 bridging OH per nm², changing the ligands", "Core levels of the products of the adsorption of the compounds MF4 on hydroxylated monoclinic HfO₂(-111), with 2.3 terminal OH and 2.3 bridging OH per nm², changing the central atom M", "Core levels of the products of the adsorption of SF4 on hydroxylated crystalline oxides, changing the oxide", "Core levels of the products of the adsorption of SF4 on the metals, nitrides and oxides that meet in selective deposition, changing the surface", "Core levels of the products of the adsorption of SF4 on monoclinic HfO₂(-111), changing how the surface is ended"], "slab": "The slab was cut from the bulk crystal, with 3 trilayers, of which the lowest is held. Water was split on it, at places that were sought with the learned potential PET-MAD and ranked in r²SCAN+rVV10. Its back has the same ending, which is held too. Here its cell has 12 H, 78 O, 36 Hf, S and 4 F in all, on 1.31 nm², which makes 0.76 of the added species per nm². A terminal OH can lean over to bridge two Hf at almost no change of energy, so an adsorbate can move it. On the like face of ZrO₂ every OH is bridging.", "definition": "A binding energy is the energy that takes one electron out of that atom's core shell, with the other electrons relaxed and the nuclei held, as in the main line of an X-ray photoelectron spectrum (XPS). It counts from the clean face's vacuum level, with the substrate's own lines held where they are on the clean face, as spectra are aligned in practice. A measured spectrum counts from the sample's Fermi level, and so lies several eV lower, so it's the distances between the lines here, the substrate's included, that compare with one. A shift is this line less the other, so that a positive one is a higher binding energy. Its initial-state part is the change in the depth of the shell's Kohn–Sham level without a hole, and its final-state part is the rest, which is negative where the hole is better screened. Satellites, multiplets and vibrations are left out.", "method": "Plane-wave PAW DFT in VASP 6.6.1, in r²SCAN, HSE06 and PBEsol, all on that one structure, with a cutoff of 450 eV, real-space projectors, Gaussian smearing of 0.05 eV, the Γ point, and the Coulomb kernel cut off across the vacuum. The PAW files are H, O, Hf_sv_GW, S_GW and F. Each energy is the difference of two self-consistent total energies, with and without the hole (ΔSCF). The hole is spherical and has no spin, and the rest of the core is frozen. The runs have no spin. The electron leaves the slab. Our own classical correction turns the thin slab, with a hole in every cell, into a thick solid with one hole. It treats the hole as a charge in a layered dielectric (after Komsa and Pasquarello, Phys. Rev. Lett. 110, 095505, 2013), whose permittivity is the slab's own answer to a field in r²SCAN. With a hole the bands' fillings are held, with few or no empty bands, so VASP's warnings of too few bands and of their order are expected. The energy is minimised until a step gains under 3 meV, or for at most 16 steps (twice, if those still gain over 30), in PBEsol from the ground state's orbitals, and then in each other functional from the last one's. That aims at the state which grows out of the ground state, though where the hole pulls an empty level down, electrons can drift into it. Charges are Bader's, from critic2, and count the hole's own. They're only a rough guide to a shift, since a hole makes its atom's basin swell, and the border between two atoms of one element moves easily. So a species' gain of Bader electrons overstates what the hole draws from the slab, most of all where its atom is bonded to the surface. A bond here is a distance within about 0.4 Å of the sum of two covalent radii.", "scale": "The calculation gives only differences, so each functional is made to match one measured line of each element, which no shift depends on: S 2p3/2 at 170.2 eV in H2S gas (as given by Jolly, 1980); F 1s at 694.31 eV in HF gas (as given by Beach, 1985); Hf 4f7/2 at 14.2 eV from the Fermi level in hafnium (as given by the X-Ray Data Booklet), with HSE06 made to match r²SCAN on HfCl4 gas instead; O 1s at 539.9 eV in H2O gas (as given by Ozaki et al., 2016). ", "known_errors": "Our lab check was on OH, water and small molecules on oxides, half of them on TiO₂. r²SCAN missed 14 measured shifts between two lines of one element in one sample by 0.30 eV on average, or 11% of their mean size (HSE06 by 0.31 eV and PBEsol by 0.29 eV), and by 1.1 at most, and had the right sign in 14 of the 14 of 0.2 eV or more. It missed 4 distances between lines of unlike elements by 0.34 eV on average, or 0.16% (HSE06 by 0.26 eV and PBEsol by 0.53 eV), and by 0.5 at most. That met our own marks. It had no case like this one, with such a species on this sort of substrate, so these values' errors may be larger. A transition metal's own line in a compound is less sure: r²SCAN missed 6 measured shifts of Ti, Cr, Fe and Co between gases by 0.45 eV on average, or 18% (HSE06 by 0.30 eV). The scale of Hf is set in a metallic crystal, and carries over to other materials less well. On such scales r²SCAN's binding energies of gases were off from measurements by -0.1 to +0.1 eV for Sn, -1.2 to -0.3 eV for Ti, -1.1 to -0.3 eV for Cr, +0.3 to +0.4 eV for Fe and +0.2 to +0.9 eV for Co (at most 0.3%), and no other element was tested. A distance between such a line and another element's has that error too, and shifts between like compounds should be surer. On the molecules by which we chose the PAW files, r²SCAN's shifts differed on average from those of all-electron PySCF, whose whole core relaxes, by 0.29 eV for S (6%; 6 molecules; 0.05 eV in the final-state part alone), 0.03 eV for F (3%; 8 molecules; 0.01 eV in the final-state part alone), 0.04 eV for Hf (2%; 3 molecules; 0.25 eV in the final-state part alone) and 0.03 eV for O (2%; 8 molecules; 0.05 eV in the final-state part alone). In tests on a few insulators and semiconductors, a line moved by 0.03 eV on average and 0.16 at most with the holes twice as far apart, at the same coverage (21 holes, in PBEsol); by 0.03 eV on average and 0.10 at most with a thicker slab (9 holes, in PBEsol); by 0.01 eV on average and 0.08 at most with a finer k-mesh (15 holes, in PBEsol); by 0.03 eV on average and 0.13 at most with a cutoff of 600 eV and exact projectors (9 holes, in r²SCAN). Between our thin slabs of one compound, the distance of the substrate's own lines from each other varies by up to about 0.4 eV (0.7 in SrTiO₃). No shift of a surface species from a free molecule was checked against measurements, and such a one also has the error of the face's vacuum level. The lines are for this coverage, and include the field of the species in the other cells. In three PBEsol tests outside metals, a quarter of the coverage moved a line by 0.14 to 0.37 eV, or 14 to 27% of the species' change to the vacuum level. A line also depends on its structure: bonds 0.02 Å shorter moved one molecule's Hf 4f by 0.22 eV.", "substrate": {"about": "Its own lines are of a hole on one atom near the clean slab's middle, which is only 5 Å under its outermost atoms, moved by their initial-state shifts to the mean of that element's atoms there.", "binding_energy_eV": {"Hf 4f7/2": {"r²SCAN": 21.33, "HSE06": 21.31, "PBEsol": 20.97}, "O 1s": {"r²SCAN": 535.2, "HSE06": 535.2, "PBEsol": 535.35}}, "standard_deviation_of_those_atoms'_levels_in_r²SCAN_eV": {"Hf": 0.05, "O": 0.21}, "electronic_permittivity_in_the_slab's_middle_in_r²SCAN": 4.5, "change_of_the_vacuum_level_from_the_clean_face's_in_r²SCAN_eV": 0.52}, "lines": [{"line": "S 2p3/2", "atom": "S1", "which_is": "S in F3S, bonded to 3 F, and to O of the surface", "atoms_like_it_with_itself": 1, "bond_lengths_ang": {"F": [1.58, 1.59, 1.7], "surface O": [1.73]}, "height_over_the_clean_face's_outermost_heavy_atom_ang": 0.8, "doubt": "Its energy was slow to settle, probably as electrons drifted into a level that the hole pulls down. So every functional's value may include some or all of that transfer, and a measured line may be split, or lie higher. ", "binding_energy_eV": {"r²SCAN": 174.27, "HSE06": 174.72, "PBEsol": 173.91}, "shifts": [{"from": "free SF4's S bonded to 4 F", "eV": {"r²SCAN": -3.13, "HSE06": -3.03, "PBEsol": -3.14}, "initial-state_part_in_r²SCAN_eV": -1.09, "final-state_part_in_r²SCAN_eV": -2.04}], "in_r²SCAN": {"bader_charge_without_and_with_the_hole_e": [2.48, 2.02], "species'_gain_of_bader_electrons_with_the_hole": 0.58, "correction_for_the_hole's_images_already_included_eV": 2.59}}, {"line": "F 1s", "atom": "F2", "which_is": "F, bonded to Hf of the surface", "atoms_like_it_with_itself": 1, "bond_lengths_ang": {"surface Hf": [1.97]}, "height_over_the_clean_face's_outermost_heavy_atom_ang": 0.4, "binding_energy_eV": {"r²SCAN": 688.83, "HSE06": 688.74, "PBEsol": 688.87}, "shifts": [{"from": "free SF4's F bonded to S (the mean of 4 such atoms, at 693.94 eV in r²SCAN, which lie from 692.80 to 695.08)", "eV": {"r²SCAN": -5.11, "HSE06": -5.18, "PBEsol": -5.02}, "initial-state_part_in_r²SCAN_eV": -3.2, "final-state_part_in_r²SCAN_eV": -1.91}], "in_r²SCAN": {"bader_charge_without_and_with_the_hole_e": [-0.72, 0.01], "species'_gain_of_bader_electrons_with_the_hole": 0.23, "correction_for_the_hole's_images_already_included_eV": 2.5}}, {"line": "F 1s", "atom": "F3", "which_is": "F in F3S, bonded to S", "atoms_like_it_with_itself": 1, "bond_lengths_ang": {"S": [1.7]}, "height_over_the_clean_face's_outermost_heavy_atom_ang": 2.3, "binding_energy_eV": {"r²SCAN": 689.93, "HSE06": 689.86, "PBEsol": 689.93}, "shifts": [{"from": "free SF4's F bonded to S (the mean of 4 such atoms, at 693.94 eV in r²SCAN, which lie from 692.80 to 695.08)", "eV": {"HSE06": -4.07, "PBEsol": -3.95}, "initial-state_part_in_r²SCAN_eV": -2.27, "final-state_part_in_r²SCAN_eV": -1.74}], "in_r²SCAN": {"bader_charge_without_and_with_the_hole_e": [-0.65, 0.05], "species'_gain_of_bader_electrons_with_the_hole": 0.26, "correction_for_the_hole's_images_already_included_eV": 2.79}}, {"line": "F 1s", "atom": "F4", "which_is": "F in F3S, bonded to S", "atoms_like_it_with_itself": 2, "bond_lengths_ang": {"S": [1.59]}, "height_over_the_clean_face's_outermost_heavy_atom_ang": 0.8, "binding_energy_eV": {"r²SCAN": 692.4, "HSE06": 692.42, "PBEsol": 692.23}, "shifts": [{"from": "free SF4's F bonded to S (the mean of 4 such atoms, at 693.94 eV in r²SCAN, which lie from 692.80 to 695.08)", "eV": {"HSE06": -1.5, "PBEsol": -1.65}, "initial-state_part_in_r²SCAN_eV": 0.07, "final-state_part_in_r²SCAN_eV": -1.61}], "in_r²SCAN": {"bader_charge_without_and_with_the_hole_e": [-0.69, 0.01], "species'_gain_of_bader_electrons_with_the_hole": 0.25, "correction_for_the_hole's_images_already_included_eV": 2.63}}, {"line": "Hf 4f7/2", "atom": "Hf5", "which_is": "surface Hf bonded to 6 O, and to F of the species", "atoms_like_it_with_itself": 1, "bond_lengths_ang": {"O": [2.08, 2.12, 2.13, 2.21, 2.22, 2.31], "species F": [1.97]}, "height_over_the_clean_face's_outermost_heavy_atom_ang": -1.5, "binding_energy_eV": {"r²SCAN": 21.38, "HSE06": 21.37, "PBEsol": 21.02}, "shifts": [{"from": "the substrate's own line", "eV": {"r²SCAN": 0.05, "HSE06": 0.06, "PBEsol": 0.05}, "initial-state_part_in_r²SCAN_eV": -0.16, "final-state_part_in_r²SCAN_eV": 0.21}], "in_r²SCAN": {"bader_charge_without_and_with_the_hole_e": [2.69, 2.85], "correction_for_the_hole's_images_already_included_eV": 2.31}}, {"line": "O 1s", "atom": "O6", "which_is": "surface O bonded to 2 Hf, and to S of the species", "atoms_like_it_with_itself": 1, "bond_lengths_ang": {"Hf": [2.18, 2.31], "species S": [1.73]}, "hydrogen_bonds": ["accepted from O, 1.80 Å from the H"], "height_over_the_clean_face's_outermost_heavy_atom_ang": -0.5, "binding_energy_eV": {"r²SCAN": 536.23, "HSE06": 536.24, "PBEsol": 536.31}, "shifts": [{"from": "the substrate's own line", "eV": {"r²SCAN": 1.03, "HSE06": 1.04, "PBEsol": 0.96}, "initial-state_part_in_r²SCAN_eV": 0.71, "final-state_part_in_r²SCAN_eV": 0.32}], "in_r²SCAN": {"bader_charge_without_and_with_the_hole_e": [-1.23, -0.75], "correction_for_the_hole's_images_already_included_eV": 2.48}}, {"line": "O 1s", "atom": "O7", "which_is": "surface O bonded to 2 H and Hf", "atoms_like_it_with_itself": 1, "bond_lengths_ang": {"H": [0.97, 0.99], "Hf": [2.25]}, "hydrogen_bonds": ["donated to O, 1.80 Å from the H"], "height_over_the_clean_face's_outermost_heavy_atom_ang": 0.1, "binding_energy_eV": {"r²SCAN": 538.94, "HSE06": 538.96, "PBEsol": 538.8}, "shifts": [{"from": "the substrate's own line", "eV": {"r²SCAN": 3.74, "HSE06": 3.77, "PBEsol": 3.45}, "initial-state_part_in_r²SCAN_eV": 1.83, "final-state_part_in_r²SCAN_eV": 1.91}], "in_r²SCAN": {"bader_charge_without_and_with_the_hole_e": [-1.3, null], "correction_for_the_hole's_images_already_included_eV": 2.48}}], "agreement_of_the_functionals": {"shifts_whose_sign_they_agree_on": 6, "shifts_whose_sign_they_disagree_on": 0, "other_shifts_within_0.1_eV_of_zero_in_one_or_more": 1, "their_mean_span": "0.13 eV, or 5% of the shifts' mean size"}, "clean_face's_top_atoms'_binding_energies_in_r²SCAN_eV": ["O bonded to H and Hf, 0.0 Å deep: 535.96", "Hf bonded to 7 O, 1.9 Å deep: 21.28", "Hf bonded to 7 O, 2.2 Å deep: 21.59", "O bonded to H and 2 Hf, 0.6 Å deep: 536.22", "O bonded to 3 Hf, 1.3 Å deep: 534.75", "O bonded to 3 Hf, 1.2 Å deep: 535.15", "Hf bonded to 6 O, 1.9 Å deep: 21.52", "O bonded to 4 Hf, 2.8 Å deep: 535.51", "O bonded to 3 Hf, 2.0 Å deep: 534.75", "O bonded to 3 Hf, 1.7 Å deep: 535.11", "O bonded to 3 Hf, 3.2 Å deep: 535.19"], "structure": {"about": "In Å, with z along the outward normal. The atoms with lines are numbered, and the rest of the species and the slab's nearest atoms follow.", "cell_ang": [[11.87, 0.0, 0.0], [-4.945, 11.033, 0.0], [0.0, 0.0, 23.0]], "atoms": ["S1 0.00 0.00 0.00", "F2 -1.86 1.75 -0.46", "F3 -0.32 -0.87 1.43", "F4 1.42 -0.71 0.00", "Hf5 -1.36 1.90 -2.36", "O6 0.50 0.96 -1.34", "O7 1.75 3.32 -0.71", "F 0.37 1.21 0.94", "H 2.61 3.13 -0.33", "H 1.23 2.48 -0.72", "O -0.01 3.45 -2.64", "O -3.09 1.93 -3.59", "O -0.25 0.95 -3.91", "Hf 1.45 0.04 -3.07", "O -2.23 -0.13 -2.31", "O -2.39 3.83 -2.04", "Hf 1.96 4.00 -2.85", "O 3.96 3.64 -2.12", "H -3.83 -0.17 -0.23", "O 0.21 -1.54 -2.54", "O 3.27 0.05 -2.01", "O 2.41 2.03 -3.47", "O 0.91 5.81 -2.52", "H -3.23 7.07 -0.21", "Hf -4.29 0.30 -2.75", "O -3.97 7.07 -0.83", "O -4.57 -0.26 -0.84", "Hf -1.14 5.30 -2.73", "Hf -4.18 3.75 -3.05"]}, "run_times": ["the ground state of a slab in VASP, in PBEsol and then r²SCAN and then HSE06, with its answer to a field (131 atoms): 4,585 s on 16 vCPUs (AMD EPYC).", "a core hole of a slab in VASP, in PBEsol and then r²SCAN and then HSE06, 7 runs (131 atoms): 1,733 to 2,969 s each on 16 vCPUs (AMD EPYC, Intel Xeon)."]}